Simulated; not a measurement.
{"formula": "Cs3Cd2Br5Cl2", "space_group": "I4/mmm", "property": "Bader charges", "method": {"name": "r²SCAN+rVV10, with Bader's analysis of the density", "program": "our DFT code", "known_error": "In our tests on over 100 crystals, our DFT code's and VASP's mean charges of an element differed by 0.01 e in the median, and by about 0.3 e at most, in perchlorates, where our DFT code's match a calculation with all the electrons."}, "notes": ["A Bader charge is not an oxidation state: in a salt it's usually smaller, and in an alloy it also counts how the atoms share the space.", "Our own script averages the atoms' charges, and gives any maximum of the density on a bond between two like atoms of a non-metal or metalloid to those atoms.", "The remaining notes are on the crystal's structure and ground state.", "The gap of a halide in r²SCAN+rVV10 is typically 25 to 35% too narrow, by our tests."], "structure": {"cell": {"a": 5.49, "c": 27.762}, "sites": [["Cs", "2a", 0, 0, 0], ["Cs", "4e", 0, 0, 0.1837], ["Cd", "4e", 0, 0, 0.3989], ["Br", "2b", 0, 0, 0.5], ["Br", "8g", 0, 0.5, 0.0957], ["Cl", "4e", 0, 0, 0.3064]], "relaxed_in": "r²SCAN+rVV10", "starting_structure": "a calculated one from the Alexandria database"}, "values": {"mean_charges_e": {"Cs": 0.87, "Cd": 1.12, "Br": -0.66, "Cl": -0.76}, "mean_basin_volumes_Å3": {"Cs": 39.1, "Cd": 16.3, "Br": 35.5, "Cl": 38.0}}, "ground_state": {"method": "r²SCAN+rVV10", "program": "our DFT code", "energy_above_hull_meV_per_atom": 31, "magnetic_order": "none"}, "notes_on_the_results": {"notes": ["The basins leave out 4% of the cell, where the density is under 0.001 electrons per bohr³."]}, "run_times": {"this_property": ["Our DFT code, r²SCAN+rVV10 single point with Bader charges (12 atoms, 100 k-points): 21 s on 4 vCPUs (Intel Xeon)."]}}